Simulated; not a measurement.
{"formula": "Ca2Mn2Si2C", "space_group": "I4/mmm", "property": "magnetocrystalline anisotropy and orbital moments", "method": {"name": "r²SCAN with spin–orbit coupling, in the projected form, by second variation, summed by tetrahedra, without the spins' canting", "program": "dft", "known_error": "On 20 ferromagnetic metals in our tests, given their measured structures and orders, it had the measured easy direction for 16 and the anisotropy constant within a factor of two for 10, but another order can reverse its sign. r²SCAN has no unique form for spins that can tilt. On 60 random magnets with small cells, in the DFT code but with smearing, older PAW data and coarser k-meshes, the spin–orbit part in its multicollinear form, which we trust less, differed from the projected form's by a median of 21%, and had the other sign for 6."}, "notes": ["These values belong to the calculated collinear order, which may well not be the real one, and another order would have others.", "The anisotropy is for 0 K, and includes the dipolar energy. We haven't tested the orbital moments against measurements.", "The remaining notes are on the crystal's structure and ground state.", "r²SCAN+rVV10 can give a metal moments that are too large, or that the real one lacks, and can choose the wrong order."], "caution": "The crystal's structure or ground state is in some doubt; see the notes after the results.", "structure": {"cell": {"a": 4.037, "c": 14.911}, "sites": [["Ca", "4e", 0, 0, 0.1691], ["Mn", "4c", 0, 0.5, 0], ["Si", "4e", 0, 0, 0.3896], ["C", "2a", 0, 0, 0]], "relaxed_in": "r²SCAN+rVV10", "starting_structure": "a calculated one from the Alexandria database"}, "values": {"anisotropy_constant_MJ_per_m3": 0.01, "anisotropy_energy_meV_per_magnetic_atom": 0.0038, "easy_axis": "c", "direction_is_clear_of_the_k_point_error": true, "orbital_moments_μB": {"spins along c": {"Mn": 0.004, "Si": -0.002, "C": -0.004}, "spins along a": {"Mn": 0.006, "Si": -0.002, "C": 0.001}}}, "ground_state": {"method": "r²SCAN+rVV10", "program": "dft", "energy_above_hull_meV_per_atom": 121, "magnetic_order": "antiferromagnetic", "kind_of_order_is_decided_in_this_method": false}, "notes_on_the_results": {"notes": ["In the calculated order, spins are parallel out to 6.38 Å, and opposed in all of the Mn–Mn pairs at 7.46 Å and in all at 7.98 Å. The real crystal's pattern can be another.", "Spin–orbit coupling is added to the collinear state by second variation. In r²SCAN the spin moments within atomic spheres are Mn ±2.86, Si ±0.13, C ±0.33 μB. The magnetic atoms are taken to be those of Mn.", "The easy axis is c. Spins at right angles to it, along a, cost 0.0038 meV per magnetic atom more, so K = 0.0100 MJ/m³, to within about 0.0035 from the k-points and how they are summed.", "In meV per magnetic atom, the energy along a less that along c is made of +0.134 from spin–orbit coupling in second variation with smearing, −0.003 from removing the smearing and −0.128 from the dipolar fields between the atoms (without a sample's shape). Half the change in each element's spin–orbit energy is Ca +0.001, Mn +0.135, Si −0.001, C −0.001. That splits what two elements cause together equally between them, and would add up to the first part if second order were exact.", "Orbital moments are means over a site's atoms, projected on orthogonalised (Löwdin) atomic orbitals, in second variation, and positive where parallel to the atom's spin.", "The dipolar part is summed over the spin density of the run without spin–orbit coupling. It leaves out each atom's field on itself, taking an atom to be all the points that lie nearest to it. With touching spheres as the atoms, it would be −0.115 meV per magnetic atom, in place of −0.128.", "In its projected form, r²SCAN sees the spin density only along the direction that is being tested, so a tilt of the spins away from that direction has no exchange field. Symmetry lets the spins cant when they lie along some of these directions. The projected form leaves out the energy of that canting, which can exceed the whole anisotropy, and reverse its sign.", "The finest k-mesh has 1,944 points. The directions' energies are summed on it by tetrahedra, which have no smearing but converge more slowly with the k-mesh. The density, the spin and orbital moments and the elements' shares have a Gaussian smearing of 0.1 eV. The PAW data and the cutoff, of 528 eV, are the defaults of the DFT code.", "The remaining notes are on the crystal's structure and ground state.", "The crystal's strongest bonds, judged by their lengths, formed layers before its relaxation, and now form a three-dimensional network.", "The magnetic order is undecided, since the lowest states are too close to rank with confidence."]}, "run_times": {"this_property": ["r²SCAN single point (14 atoms, 243 k-points, spin-polarised): 13 s on 4 vCPUs (Intel Xeon).", "NumPy and SciPy, dipolar sum over the spin density: 6 s on 4 vCPUs (Intel Xeon).", "r²SCAN single point with force-theorem magnetic anisotropy, continued from the converged state (14 atoms, 243 k-points, 1,944-point k-mesh for the non-self-consistent bands, spin-polarised): 3.5 min on 4 vCPUs (Intel Xeon).", "Together these used 15 vCPU-minutes."]}}